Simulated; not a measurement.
{"formula": "Mo3Sb7", "space_group": "Im-3m", "property": "magnetic order and moments", "units": {"net spin moment": "μB per formula unit", "spin moment of Mo": "μB"}, "notes": ["An atom's calculated moment is the spin within a sphere whose radius is about 0.4 of its shortest bond. That isn't what is measured: in an ionic crystal it leaves out part of the ion's spin, a tenth in one test. So no difference from a measured moment is worked out.", "A hybrid's magnetic order is among a few collinear orders from r²SCAN's search.", "A ground state's net spin moment is of the spins alone.", "A ground state's spin moment of Mo is of the spin within an atomic sphere.", "A ground state's magnetic order is among collinear orders.", "The starting structure is a calculated one from the Alexandria database, with 20 atoms in the primitive cell.", "The ground states with a U are in PBE+U (U = 4.38 eV on Mo).", "Each ground state has the lowest of a few collinear magnetic orders, which needn't be the real crystal's.", "A method without structure_from relaxed the crystal itself. Its time sums all of its runs on this crystal, with any search of magnetic orders. A method with structure_from starts from that ground state, whose runs its time leaves out, and so does one with relaxed_again_from, which then relaxes the crystal by its own method. Runs on elements and free atoms, which many crystals share, are mostly left out too. Machines differ, so like runs' times can differ severalfold. K-points are counted before symmetry."], "calculated": {"the local density approximation": [{"method": "LDA", "program": "our DFT code", "values": {"magnetic order": "none", "net spin moment": 0.0, "spin moment of Mo": 0.0}, "vCPU_hours": 0.51, "longest_run": "Our DFT code, LDA single point (40 atoms, 54 k-points, spin-polarised, light settings): 31 s on 16 vCPUs (Intel Xeon)"}], "GGAs": [{"method": "AM05", "program": "VASP 6.6.1", "values": {"magnetic order": "none", "net spin moment": 0.0, "spin moment of Mo": 0.0}}, {"method": "BLYP", "program": "our DFT code", "values": {"magnetic order": "none", "net spin moment": 0.0, "spin moment of Mo": 0.0}, "vCPU_hours": 0.41, "longest_run": "Our DFT code, BLYP single point (20 atoms, 4×4×4 k-mesh, spin-polarised, light settings): 40 s on 4 vCPUs (AMD EPYC)"}, {"method": "PBE", "program": "our DFT code", "values": {"magnetic order": "none", "net spin moment": 0.0, "spin moment of Mo": 0.0}, "vCPU_hours": 0.71, "longest_run": "Our DFT code, PBE single point (40 atoms, 54 k-points, spin-polarised, light settings): 43 s on 16 vCPUs (Intel Xeon)"}, {"method": "PBEsol", "program": "our DFT code", "values": {"magnetic order": "none", "net spin moment": 0.0, "spin moment of Mo": 0.0}, "vCPU_hours": 0.6, "longest_run": "Our DFT code, PBEsol single point (40 atoms, 54 k-points, spin-polarised, light settings): 33 s on 16 vCPUs (AMD EPYC)"}, {"method": "revPBE", "program": "our DFT code", "values": {"magnetic order": "none", "net spin moment": 0.0, "spin moment of Mo": 0.0}, "vCPU_hours": 0.98, "longest_run": "Our DFT code, revPBE single point (20 atoms, 5×5×5 k-mesh, spin-polarised, light settings): 59 s on 16 vCPUs (Intel Xeon)"}, {"method": "RPBE", "program": "our DFT code", "values": {"magnetic order": "none", "net spin moment": 0.0, "spin moment of Mo": 0.0}, "vCPU_hours": 0.67, "longest_run": "Our DFT code, RPBE single point (40 atoms, 54 k-points, spin-polarised, light settings): 35 s on 16 vCPUs (AMD EPYC)"}], "GGAs with dispersion forces": [{"method": "BEEF-vdW", "program": "VASP 6.6.1", "values": {"magnetic order": "none", "net spin moment": 0.0, "spin moment of Mo": 0.0}}, {"method": "optB86b-vdW", "program": "VASP 6.6.1", "values": {"magnetic order": "none", "net spin moment": 0.0, "spin moment of Mo": 0.0}}, {"method": "optB88-vdW", "program": "VASP 6.6.1", "values": {"magnetic order": "none", "net spin moment": 0.0, "spin moment of Mo": 0.0}}, {"method": "PBE+D3", "program": "our DFT code", "values": {"magnetic order": "none", "net spin moment": 0.0, "spin moment of Mo": 0.0}, "vCPU_hours": 0.44, "longest_run": "Our DFT code, PBE+D3 single point (20 atoms, 5×5×5 k-mesh, spin-polarised, light settings): 38 s on 4 vCPUs (AMD EPYC)"}, {"method": "rev-vdW-DF2", "program": "VASP 6.6.1", "values": {"magnetic order": "none", "net spin moment": 0.0, "spin moment of Mo": 0.0}}, {"method": "revPBE+D3", "program": "our DFT code", "values": {"magnetic order": "none", "net spin moment": 0.0, "spin moment of Mo": 0.0}, "vCPU_hours": 0.67, "longest_run": "Our DFT code, revPBE+D3 single point (40 atoms, 54 k-points, spin-polarised, light settings): 40 s on 16 vCPUs (AMD EPYC)"}, {"method": "rVV10", "program": "VASP 6.6.1", "values": {"magnetic order": "none", "net spin moment": 0.0, "spin moment of Mo": 0.0}}, {"method": "vdW-DF-cx", "program": "VASP 6.6.1", "values": {"magnetic order": "none", "net spin moment": 0.0, "spin moment of Mo": 0.0}}, {"method": "vdW-DF2", "program": "VASP 6.6.1", "values": {"magnetic order": "none", "net spin moment": 0.0, "spin moment of Mo": 0.0}}, {"method": "vdW-DF3-opt2", "program": "VASP 6.6.1", "values": {"magnetic order": "none", "net spin moment": 0.0, "spin moment of Mo": 0.0}}], "meta-GGAs": [{"method": "LAK", "program": "VASP 6.6.1", "values": {"magnetic order": "ferromagnetic", "net spin moment": 1.94, "spin moment of Mo": 0.5}}, {"method": "MS2", "program": "VASP 6.6.1", "values": {"magnetic order": "none", "net spin moment": 0.0, "spin moment of Mo": 0.0}}, {"method": "OFR2", "program": "VASP 6.6.1", "values": {"magnetic order": "none", "net spin moment": 0.0, "spin moment of Mo": 0.0}}, {"method": "revTPSS", "program": "VASP 6.6.1", "values": {"magnetic order": "none", "net spin moment": 0.0, "spin moment of Mo": 0.0}}, {"method": "r²SCAN", "program": "our DFT code", "values": {"magnetic order": "none", "net spin moment": 0.0, "spin moment of Mo": 0.0}, "vCPU_hours": 1.1, "longest_run": "Our DFT code, r²SCAN single point (40 atoms, 54 k-points, spin-polarised, light settings): 65 s on 16 vCPUs (AMD EPYC)"}, {"method": "r²SCAN", "program": "VASP 6.6.1", "values": {"magnetic order": "none", "net spin moment": 0.0, "spin moment of Mo": 0.0}}, {"method": "r²SCAN+D3", "program": "our DFT code", "values": {"magnetic order": "none", "net spin moment": 0.0, "spin moment of Mo": 0.0}, "vCPU_hours": 1.5, "longest_run": "Our DFT code, r²SCAN+D3 single point (40 atoms, 54 k-points, spin-polarised, light settings): 64 s on 16 vCPUs (AMD EPYC)"}, {"method": "r²SCAN+D4", "program": "our DFT code", "values": {"magnetic order": "none", "net spin moment": 0.0, "spin moment of Mo": 0.0}, "vCPU_hours": 1.1, "longest_run": "Our DFT code, r²SCAN+D4 single point (40 atoms, 54 k-points, spin-polarised, light settings): 52 s on 16 vCPUs (AMD EPYC)"}, {"method": "r²SCAN+rVV10", "program": "our DFT code", "values": {"magnetic order": "none", "net spin moment": 0.0, "spin moment of Mo": 0.0}, "vCPU_hours": 1.9, "longest_run": "Our DFT code, r²SCAN+rVV10 single point (40 atoms, 54 k-points, spin-polarised, light settings): 87 s on 16 vCPUs (Intel Xeon)"}, {"method": "SCAN", "program": "VASP 6.6.1", "values": {"magnetic order": "none", "net spin moment": 0.0, "spin moment of Mo": 0.0}}], "functionals with a Hubbard U": [{"method": "PBE+U", "program": "our DFT code", "qualified_as": {"magnetic order": "its energy against the other sort of order wasn't established", "net spin moment": "in its own antiferromagnetic order"}, "values": {"magnetic order": "antiferromagnetic", "net spin moment": 0.0, "spin moment of Mo": 2.68}, "vCPU_hours": 8.6, "longest_run": "Our DFT code, PBE+U search for the lowest filling of the orbitals (20 atoms, 2×2×2 k-mesh, spin-polarised, light settings): 9.4 min on 4 vCPUs (AMD EPYC)"}], "hybrid functionals": [{"method": "B3LYP", "program": "our DFT code", "values": {"magnetic order": "none", "net spin moment": 0.0, "spin moment of Mo": 0.0}, "vCPU_hours": 8.6, "longest_run": "Our DFT code, B3LYP relaxation (20 atoms, 3×3×3 k-mesh, 6 steps): 15 min on 16 vCPUs (Intel Xeon)"}, {"method": "HSE06", "program": "our DFT code", "values": {"magnetic order": "none", "net spin moment": 0.0, "spin moment of Mo": 0.0}, "vCPU_hours": 6.7, "longest_run": "Our DFT code, HSE06 relaxation (20 atoms, 3×3×3 k-mesh, 6 steps): 7.3 min on 16 vCPUs (Intel Xeon)"}, {"method": "HSE06+D3", "program": "our DFT code", "values": {"magnetic order": "none", "net spin moment": 0.0, "spin moment of Mo": 0.0}, "vCPU_hours": 5.8, "longest_run": "Our DFT code, HSE06+D3 relaxation (20 atoms, 3×3×3 k-mesh, 6 steps): 6.2 min on 16 vCPUs (AMD EPYC)"}, {"method": "HSEsol", "program": "our DFT code", "values": {"magnetic order": "none", "net spin moment": 0.0, "spin moment of Mo": 0.0}, "vCPU_hours": 6.9, "longest_run": "Our DFT code, HSEsol single point (20 atoms, 3×3×3 k-mesh, spin-polarised): 6.8 min on 32 vCPUs (Intel Xeon)"}, {"method": "PBE0", "program": "our DFT code", "values": {"magnetic order": "none", "net spin moment": 0.0, "spin moment of Mo": 0.0}, "vCPU_hours": 7.0, "longest_run": "Our DFT code, PBE0 relaxation (20 atoms, 3×3×3 k-mesh, 6 steps): 6.9 min on 16 vCPUs (AMD EPYC)"}, {"method": "r²SCAN0", "program": "our DFT code", "qualified_as": {"magnetic order": "its energy against the other sort of order wasn't established"}, "values": {"magnetic order": "ferromagnetic", "net spin moment": 2.0, "spin moment of Mo": 0.48}, "vCPU_hours": 11, "longest_run": "Our DFT code, r²SCAN0 relaxation (20 atoms, 3×3×3 k-mesh, spin-polarised, 7 steps): 6.8 min on 32 vCPUs (AMD EPYC)"}, {"method": "r²SCANh", "program": "our DFT code", "values": {"magnetic order": "none", "net spin moment": 0.0, "spin moment of Mo": 0.0}, "vCPU_hours": 7.7, "longest_run": "Our DFT code, r²SCANh single point (20 atoms, 3×3×3 k-mesh, spin-polarised): 7.0 min on 32 vCPUs (AMD EPYC)"}]}}